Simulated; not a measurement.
{"formula": "CrSBr", "space_group": "Pmmn", "property": "lattice thermal conductivity", "of": {"temperature_K": 300}, "method": {"name": "the phonons' Boltzmann equation with three-phonon, four-phonon and isotope scattering but none by spins, and wave-like tunnelling between branches, on forces from r²SCAN+rVV10", "program": "The DFT code, phono3py 4.13 and FourPhonon 1.3, with our own scripts for the force constants", "known_error": "In our test of r²SCAN+rVV10 near 300 K on 14 crystals of layers or chains, and none of molecules, it was typically a factor of 1.4 from the measured value, and mostly too high. None of those was a metal or a magnet, or held hydrogen."}, "notes": ["The conductivity is a mean over directions, for the perfect lattice as it is at 0 K, whether or not that survives to this temperature.", "The force constants were fitted to the forces in 156 randomly displaced supercells, with Born charges found by perturbation theory with PBEsol+U, on the crystal as relaxed in that, with a U of 2.8 eV on Cr.", "Across weak bonds the value is the least sure: in three layered crystals, other random supercells moved it by 11 to 24%, and the ratio of the best direction to the worst by up to 37%.", "The forces are those of the ferromagnetic state that was calculated, at 0 K. Heat that the spins carry is left out, and so is their scattering of phonons. That scattering would lower the lattice's part, above all where the spins are disordered. In our test at 300 K, MnF₂, MnO and MnTe, and NiO and Fe₂O₃ with a U, came out at 0.7 to 1.4 times their measured conductivities, but Cr₂O₃ at 3.4 times.", "The strongest bonds set the cubic forces' share, which says little of a loosely held atom.", "The carriers' medians are weighted by the heat that each mode carries, and that of the free path needn't be the product of the other two. These medians follow whichever modes still carry the heat, so more scattering can raise them.", "The carriers' speed along a direction is only its part that way, and the figures that name no direction are of the mean.", "Branches are counted from the lowest at each wavevector.", "The phonons' mesh has 2,223 wavevectors, and a listed mode's share of the heat is that of all its equivalent wavevectors together. The modes nearest Γ also stand for the longer waves that the mesh misses, so their shares, and those of the lowest frequencies, depend on the mesh.", "Tunnelling between branches is in the conductivity, and is left out of the shares of the heat and of the medians.", "The grains' walls are taken to scatter every phonon. The values by axis within one grain include tunnelling.", "The crystal is taken as perfectly ordered, and any mixing of its elements on one kind of site, as in a solid solution, would usually lower the conductivity, and greatly if their masses differ widely.", "The heat capacity and the diffusivity too are the vibrations' alone.", "Wavevectors q are in the reciprocal axes of the conventional cell.", "The remaining notes are on the crystal's structure and ground state.", "Without a U, the gap in r²SCAN+rVV10 of a compound with moments on an open d shell can be several times too narrow.", "r²SCAN+rVV10 can choose the wrong magnetic order, or give one to a crystal that really has none."], "caution": "Some of these results are doubtful; see the notes after them.", "values": {"conductivity_W_per_m_K": 10, "conductivity_by_axis_W_per_m_K": {"a": 20, "b": 9.9, "c": 0.96}, "isotopically_pure_conductivity_W_per_m_K": 11, "conductivity_in_100_nm_grains_W_per_m_K": 7.0, "conductivity_by_axis_within_one_100_nm_grain_W_per_m_K": {"a": 13, "b": 7.2, "c": 0.66}, "frequency_below_which_heat_is_carried_in_100_nm_grains_cm-1": {"50%": 101, "90%": 224}, "percent_of_heat_by_the_lowest_three_branches_in_100_nm_grains": 44, "lattice_thermal_diffusivity_mm2_per_s": 6.1, "isochoric_heat_capacity_MJ_per_m3_K": 1.69, "heat_carriers": {"median_free_path_nm": 32, "median_speed_km_per_s": 2.6, "median_lifetime_ps": 12, "percent_of_heat_capacity_that_carries_half_the_heat": 4.4}, "heat_carriers_along_the_best_direction": {"median_speed_km_per_s": 2.5, "median_lifetime_ps": 14, "percent_of_heat_capacity_that_carries_half_the_heat": 2.4}, "heat_carriers_along_the_worst_direction": {"median_speed_km_per_s": 0.85, "median_lifetime_ps": 16, "percent_of_heat_capacity_that_carries_half_the_heat": 0.77}, "frequency_below_which_heat_is_carried_cm-1": {"50%": 84, "90%": 201}, "percent_of_heat_by_frequency_cm-1": {"0 to 25": 9, "25 to 50": 22, "50 to 75": 13, "75 to 100": 17, "100 to 125": 14, "125 to 150": 7, "150 to 175": 4, "175 to 200": 4, "200 to 225": 3, "225 to 250": 3, "over 250": 4}, "percent_of_heat_by_branch": {"1": 11, "2": 16, "3": 27, "4": 12, "5": 7, "6": 5, "7 to 18": 21}, "modes_that_carry_the_most_heat": [{"branch": 2, "at": "q = (1/19, 0, 0)", "equivalent_wavevectors": 2, "frequency_cm-1": 15, "speed_km_per_s": 2.9, "lifetime_ps": 740, "percent_of_heat": 3.4}, {"branch": 2, "at": "q = (0, 1/13, 0)", "equivalent_wavevectors": 2, "frequency_cm-1": 16, "speed_km_per_s": 2.9, "lifetime_ps": 450, "percent_of_heat": 2.2}, {"branch": 3, "at": "q = (1/19, 0, 0)", "equivalent_wavevectors": 2, "frequency_cm-1": 27, "speed_km_per_s": 5.4, "lifetime_ps": 130, "percent_of_heat": 2.1}, {"branch": 3, "at": "q = (1/19, 0, 1/9)", "equivalent_wavevectors": 4, "frequency_cm-1": 30, "speed_km_per_s": 5.0, "lifetime_ps": 54, "percent_of_heat": 1.3}, {"branch": 3, "at": "q = (1/19, 1/13, 0)", "equivalent_wavevectors": 4, "frequency_cm-1": 37, "speed_km_per_s": 4.4, "lifetime_ps": 65, "percent_of_heat": 1.2}, {"branch": 3, "at": "q = (1/19, 1/13, 1/9)", "equivalent_wavevectors": 8, "frequency_cm-1": 38, "speed_km_per_s": 4.3, "lifetime_ps": 33, "percent_of_heat": 1.0}, {"branch": 2, "at": "q = (1/19, 1/13, 0)", "equivalent_wavevectors": 4, "frequency_cm-1": 27, "speed_km_per_s": 3.3, "lifetime_ps": 58, "percent_of_heat": 0.6}, {"branch": 2, "at": "q = (1/19, 1/13, 1/9)", "equivalent_wavevectors": 8, "frequency_cm-1": 28, "speed_km_per_s": 3.2, "lifetime_ps": 36, "percent_of_heat": 0.6}], "heat_capacity_weighted_anharmonic_linewidth_percent_of_frequency": 0.73, "cubic_forces_at_classical_thermal_displacements_percent_of_harmonic": 16, "four_phonon_percent_of_heat_carrying_phonons_scattering": 10, "tunnelling_percent_of_conductivity": 1}, "structure": {"origin_choice": 2, "cell": {"a": 3.527, "b": 4.744, "c": 7.961}, "sites": [["Cr", "2a", 0.25, 0.25, 0.1268], ["S", "2b", 0.25, 0.75, 0.0757], ["Br", "2b", 0.25, 0.75, 0.6498]], "relaxed_in": "r²SCAN+rVV10", "starting_structure": "a calculated one from the Materials Project"}, "ground_state": {"method": "r²SCAN+rVV10", "program": "dft", "energy_above_hull_meV_per_atom": 0, "magnetic_order": "ferromagnetic", "kind_of_order_is_decided_in_this_method": false}, "notes_on_the_results": {"notes": ["The conductivity would be 15% higher without four-phonon scattering, and 9% lower in the relaxation-time approximation.", "Our own correction for the longest sound waves, which phono3py's mesh samples poorly, gives 6% of the conductivity.", "By the fitted force constants, the lowest optical mode at Γ is 71 cm⁻¹, moving the atoms mostly along b, with 97% of its kinetic energy on Br; and the lowest mode of the waves that double the cell, at q = (0, 0, 1/2), is 29 cm⁻¹, moving the atoms mostly along a, with 45% of its kinetic energy on Br, 34% on Cr and 21% on S. Under 40 cm⁻¹ the fit can be off by tens of cm⁻¹, and can hide a weak instability. A mode can be low because its atoms are heavy, so these shares needn't show which atom is held most loosely.", "A separate calculation of its harmonic spectrum, by frozen waves, found no imaginary mode at its own wavevectors.", "The remaining notes are on the crystal's structure and ground state.", "The magnetic order is undecided, since the lowest states are too close to rank with confidence.", "The gap depends on the order: in r²SCAN+rVV10 and on the same k-points, another state, with opposed spins and no net moment, has a gap that is 0.17 eV wider."]}, "run_times": {"this_property": ["Drawing of randomly displaced supercells: 2 s on 4 vCPUs (AMD EPYC).", "r²SCAN+rVV10 single point, 134 runs (spin-polarised): from 6 s (18 atoms, 16 k-points) to 29 s (30 atoms, 3×3×3 k-mesh) on 16 vCPUs (AMD EPYC), summing to 24 min.", "r²SCAN+rVV10 single point, 26 runs (18 atoms, 12 k-points, spin-polarised): 14 to 17 s each on 4 vCPUs (AMD EPYC), summing to 7.0 min.", "PBEsol+U single point, 2 runs (6 atoms, spin-polarised): 8 s (105 k-points) and 17 s (320 k-points) on 4 vCPUs (AMD EPYC).", "PBEsol+U relaxation (6 atoms, 140 k-points, spin-polarised, 7 steps): 23 s on 4 vCPUs (AMD EPYC).", "PBEsol+U relaxation (6 atoms, 288 k-points, spin-polarised, 3 steps): 9 s on 16 vCPUs (AMD EPYC).", "PBEsol+U single point with band energies, 3 runs (6 atoms, 288 k-points, spin-polarised): from 13 s (bands at 7 k-points) to 21 s (bands at 182 k-points) on 4 vCPUs (AMD EPYC), summing to 50 s.", "PBEsol+U DFPT permittivity and Born charges with their ground state (6 atoms, 288 k-points, 760-point k-mesh for the density and further k-points of its own for the field's response, spin-polarised): 61 s on 16 vCPUs (AMD EPYC).", "phono3py and FourPhonon, phonon Boltzmann transport with three-phonon scattering and randomly sampled four-phonon processes, after a fit of force constants to given forces (6 atoms, 2,223 three-phonon q-points): 4.8 min on 16 vCPUs (Intel Xeon).", "Together these used 8.7 vCPU-hours."]}}